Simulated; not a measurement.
{"formula": "WMnFe", "space_group": "Imma", "property": "orbital make-up of the electronic states", "method": {"name": "r²SCAN, with Löwdin's projections of the states", "program": "our DFT code", "known_error": "In our tests on 61 crystals, our DFT code and VASP agreed within 0.05 eV on a centre and 1 point on a share nine times in ten, but another choice of orbitals often changes a share by 10 to 60% of itself, and typically moves a centre by 0.1 eV, or by 0.3 for an early metal's d and 0.7 for a metal's p."}, "notes": ["Our DFT code projects the states on free atoms' orbitals, made orthogonal by Löwdin's method, and our own script averages over energy, so counts and shares are approximate.", "A shell's centre is the mean energy of the middle 80% of its filled states, over all its element's atoms, and its marks are the means around their 10% and 90% points. Its count includes its share of the bonds, so a formally empty shell has one too.", "Energies are from the Fermi level, and states are counted down to −12 eV, or −17 for W 5d. A shell may have gaps between its marks, so its centre is a mean and needn't be a level. Weight in a distant band can pull a mark far out, and the centre too.", "Densities of states are of both spins, and are converged to about 5%, except beside narrow peaks and in dips. Those at the Fermi level are averaged over about 0.1 eV, so beside a steep edge they take in its tail.", "The rest of the states lies in shells that aren't named, such as most elements' outer s, or in no orbital, as between the atoms. Most metals' empty p shells aren't projected on, so their neighbours' counts and shares take in part of that weight.", "These states are calculated without spin–orbit coupling, which would split W 5d.", "The remaining notes are on the crystal's structure and ground state.", "r²SCAN puts the magnetic metals Cr, Fe and Co too low in energy beside many of their compounds, so one that has been made can seem unstable, most of all where that element is among its competing phases.", "A non-collinear magnetic order, of which none was calculated, may be lower.", "r²SCAN can give a metal moments that are too large, or that the real one lacks, and can choose the wrong order."], "caution": "The crystal's structure or ground state is in some doubt; see the notes after the results.", "structure": {"cell": {"a": 4.798, "b": 4.728, "c": 6.767}, "sites": [["W", "4e", 0, 0.25, 0.6244], ["Mn", "4c", 0.25, 0.25, 0.25], ["Fe", "4a", 0, 0, 0]], "relaxed_in": "r²SCAN", "starting_structure": "a calculated one from the Alexandria database"}, "values": {"filled_shells": {"W 5d": {"electrons_per_atom": 5.1, "centre_eV": -2.69, "lower_mark_eV": -5.1, "upper_mark_eV": -0.6}, "Mn 3d": {"electrons_per_atom": 5.8, "centre_eV": -2.59, "lower_mark_eV": -4.7, "upper_mark_eV": -0.7}, "Fe 3d": {"electrons_per_atom": 6.8, "centre_eV": -2.75, "lower_mark_eV": -4.8, "upper_mark_eV": -0.9}}, "states_at_the_fermi_level_per_eV_per_atom": 0.87, "mean_states_per_eV_per_atom_in_ranges_from_the_fermi_level": {"−1.5 to 0 eV": 1.0, "−0.3 to 0 eV": 0.76, "0 to 0.3 eV": 0.78, "0 to 1.5 eV": 0.95}, "shares_at_the_fermi_level_percent": {"W 5d": 32, "Mn 3d": 30, "Fe 3d": 29, "the rest": 9}, "states_at_the_fermi_level_per_eV_per_atom_of_its_element": {"W 5d": 0.84, "Mn 3d": 0.78, "Fe 3d": 0.75}}, "ground_state": {"method": "r²SCAN", "program": "our DFT code", "energy_above_hull_meV_per_atom": 142, "magnetic_order": "antiferromagnetic"}, "notes_on_the_results": {"notes": ["Within 1.5 eV of the Fermi level the density of states, per eV and atom and averaged over about 0.1 eV, is highest (1.49) at the lower end of that range. Within 1.5 eV of the Fermi level it is lowest (0.67) at −0.20 eV.", "The remaining notes are on the crystal's structure and ground state.", "In its magnetic order, a distortion strains the crystal by up to 0.4% and shifts atoms by up to 0.06 Å, which is averaged out in the structure that is given."]}, "run_times": {"this_property": ["Our DFT code, r²SCAN single point with density of states (12 atoms, 9×9×9 k-mesh, 16×16×16 k-mesh for the density of states, spin-polarised): 8.5 min on 16 vCPUs (AMD EPYC)."]}}